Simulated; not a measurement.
{"formula": "AgNiInF6", "space_group": "P-31c", "property": "phonon spectrum", "method": {"name": "harmonic phonons by finite displacements in r²SCAN+U", "program": "The DFT code for the forces and phonopy 4.13 for the interpolation, with our own scripts for the force constants and sums", "known_error": "In our tests of r²SCAN on magnetic insulators, mostly with a U, the highest optical frequency at Γ, without any longitudinal shift, was typically 1% from the measured one and at worst 35% (17 crystals), and the entropy, which lacks the spins' part, up to 22% too low (4)."}, "notes": ["The force constants are from frozen waves at 4 distinct wavevectors, on a superlattice that is at least 10 Å across.", "The LO–TO splitting is from Born charges and ε∞ found by perturbation theory with PBEsol+U, on the crystal as relaxed in PBEsol+U, with a U of 6.2 eV on Ni, so the longitudinal modes and the highest frequency are less sure than the rest.", "The optical frequencies at Γ are without the shift of the longitudinal modes.", "The sums over the modes are given whether or not the crystal survives to each temperature, and leave out anharmonicity, thermal expansion and the spins' part.", "An instability between the calculated wavevectors could be missed, as could a weak one to a uniform strain.", "The Debye temperature is that of a Debye spectrum with the same mean frequency, and can lie far from the usual one, which rests on the sound waves.", "The dispersion's lines are in the reciprocal axes of the conventional cell, and run from Γ up to the wave that doubles the primitive cell. A point with * is interpolated, which is least sure for the lowest branches, and can make a real mode imaginary. At ζ = 0 the longitudinal modes have their shift for that direction.", "The remaining notes are on the crystal's structure and ground state.", "In our tests on five chlorides and bromides, the gap in r²SCAN with a U was up to 1.5 eV too narrow. We have tested no fluoride, whose gap may be several eV too narrow.", "r²SCAN+U can choose the wrong magnetic order, or give one to a crystal that really has none."], "caution": "The crystal's structure or ground state is in some doubt; see the notes after the results.", "structure": {"cell": {"a": 5.473, "c": 10.052}, "sites": [["Ag", "2b", 0, 0, 0], ["Ni", "2c", "1/3", "2/3", 0.25], ["In", "2d", "2/3", "1/3", 0.25], ["F", "12i", 0.0103, 0.3723, 0.1417]], "relaxed_in": "r²SCAN+U (U = 2.4 eV on Ni)", "starting_structure": "a calculated one from the Alexandria database"}, "values": {"has_imaginary_modes": false, "highest_frequency_cm-1": 491, "optical_frequencies_at_gamma_cm-1": [46, 46, 64, 71, 75, 75, 97, 97, 98, 112, 112, 112, 116, 128, 128, 179, 181, 181, 181, 189, 191, 191, 193, 232, 232, 232, 232, 291, 291, 302, 302, 347, 347, 356, 356, 366, 367, 367, 369, 369, 384, 416, 420, 420, 443, 443, 451, 451, 475, 475, 477], "highest_longitudinal_frequency_at_gamma_cm-1": 491, "frequencies_at_zone_boundary_cm-1": {"A": [28, 28, 28, 28, 44, 44, 89, 89, 89, 89, 98, 98, 115, 115, 119, 119, 119, 119, 179, 179, 187, 187, 187, 187, 191, 191, 232, 232, 232, 232, 297, 297, 297, 297, 350, 350, 350, 350, 369, 369, 369, 369, 385, 385, 420, 420, 447, 447, 447, 447, 475, 475, 477, 477], "M": [29, 36, 44, 58, 67, 70, 76, 76, 76, 78, 83, 104, 125, 126, 128, 136, 137, 141, 148, 165, 173, 177, 177, 179, 181, 194, 219, 228, 237, 237, 304, 306, 309, 310, 348, 351, 361, 362, 365, 367, 388, 390, 396, 400, 407, 414, 421, 422, 451, 460, 462, 473, 480, 485], "L": [41, 41, 45, 45, 63, 63, 73, 73, 81, 81, 95, 95, 126, 126, 135, 135, 136, 136, 155, 155, 174, 174, 180, 180, 188, 188, 224, 224, 237, 237, 300, 300, 316, 316, 351, 351, 358, 358, 368, 368, 379, 379, 409, 409, 411, 411, 421, 421, 451, 451, 473, 473, 480, 480]}, "dispersion_cm-1": {"(ζ, 0, 0)": {"ζ = 0": [0, 0, 0, 46, 46, 64, 71, 75, 75, 97, 98, 103, 112, 112, 113, 116, 128, 128, 179, 181, 181, 189, 191, 191, 193, 197, 232, 232, 232, 233, 291, 291, 302, 303, 347, 347, 356, 356, 366, 367, 367, 369, 384, 416, 420, 420, 422, 443, 443, 451, 475, 475, 477, 491], "ζ = 1/4*": [23, 34, 40, 48, 61, 70, 74, 76, 78, 86, 97, 101, 107, 112, 118, 120, 132, 134, 162, 169, 179, 182, 188, 194, 197, 200, 221, 226, 233, 235, 299, 299, 304, 308, 350, 352, 354, 359, 362, 368, 377, 382, 386, 411, 413, 420, 423, 440, 448, 452, 464, 475, 477, 488], "ζ = 1/2": [29, 36, 44, 58, 67, 70, 76, 76, 76, 78, 83, 104, 125, 126, 128, 136, 137, 141, 148, 165, 173, 177, 177, 179, 181, 194, 219, 228, 237, 237, 304, 306, 309, 310, 348, 351, 361, 362, 365, 367, 388, 390, 396, 400, 407, 414, 421, 422, 451, 460, 462, 473, 480, 485]}, "(ζ, ζ, 0)": {"ζ = 0": [0, 0, 0, 46, 46, 64, 71, 75, 75, 97, 98, 103, 112, 112, 113, 116, 128, 128, 179, 181, 181, 189, 191, 191, 193, 197, 232, 232, 232, 233, 291, 291, 302, 303, 347, 347, 356, 356, 366, 367, 367, 369, 384, 416, 420, 420, 422, 443, 443, 451, 475, 475, 477, 491], "ζ = 1/3*": [49, 49, 61, 61, 71, 72, 72, 75, 78, 78, 81, 86, 109, 126, 133, 133, 143, 143, 146, 146, 168, 168, 191, 191, 197, 198, 214, 214, 233, 239, 301, 301, 307, 307, 351, 351, 372, 372, 374, 374, 386, 390, 390, 392, 406, 406, 420, 420, 462, 462, 462, 472, 480, 480], "ζ = 1/2": [29, 36, 44, 58, 67, 70, 76, 76, 76, 78, 83, 104, 125, 126, 128, 136, 137, 141, 148, 165, 173, 177, 177, 179, 181, 194, 219, 228, 237, 237, 304, 306, 309, 310, 348, 351, 361, 362, 365, 367, 388, 390, 396, 400, 407, 414, 421, 422, 451, 460, 462, 473, 480, 485]}, "(0, 0, ζ)": {"ζ = 0": [0, 0, 0, 46, 46, 64, 75, 75, 95, 97, 97, 98, 112, 112, 112, 119, 128, 128, 179, 181, 181, 181, 189, 191, 191, 193, 232, 232, 232, 232, 291, 291, 302, 302, 347, 347, 356, 356, 367, 367, 369, 369, 384, 385, 420, 420, 443, 443, 451, 451, 470, 475, 475, 477], "ζ = 1/4*": [14, 14, 24, 40, 40, 59, 80, 80, 95, 95, 96, 98, 113, 114, 114, 118, 125, 125, 179, 180, 183, 183, 190, 190, 190, 193, 232, 232, 232, 232, 293, 293, 300, 300, 348, 348, 354, 354, 368, 368, 369, 369, 384, 385, 420, 420, 444, 444, 450, 450, 472, 475, 475, 478], "ζ = 1/2": [28, 28, 28, 28, 44, 44, 89, 89, 89, 89, 98, 98, 115, 115, 119, 119, 119, 119, 179, 179, 187, 187, 187, 187, 191, 191, 232, 232, 232, 232, 297, 297, 297, 297, 350, 350, 350, 350, 369, 369, 369, 369, 385, 385, 420, 420, 447, 447, 447, 447, 475, 475, 477, 477]}}, "density_of_states": {"bin_width_cm-1": 25, "percent_of_modes": [0, 5, 7, 8, 6, 7, 5, 9, 4, 5, 0, 2, 6, 1, 10, 5, 8, 3, 5, 5]}, "mean_frequency_cm-1": 247, "mean_frequency_by_element_cm-1": {"Ag": 83, "Ni": 231, "In": 175, "F": 289}, "debye_temperature_of_the_mean_frequency_K": 473, "widest_gap_cm-1": 52, "branch_groups": [{"branches": 26, "range_cm-1": [0, 203], "kinetic_energy_percent": {"F": 51, "Ag": 23, "In": 16, "Ni": 10}}, {"branches": 4, "range_cm-1": [214, 239], "kinetic_energy_percent": {"F": 53, "Ni": 31, "In": 15}}, {"branches": 4, "range_cm-1": [291, 317], "kinetic_energy_percent": {"F": 96}}, {"branches": 20, "range_cm-1": [347, 491], "kinetic_energy_percent": {"F": 85}}], "zero_point_energy_meV_per_atom": 45.9, "vibrational_free_energy_meV_per_atom": {"50 K": 45, "100 K": 42, "200 K": 26, "298 K": 2, "600 K": -114, "1000 K": -326}, "vibrational_entropy_J_per_K_mol_atoms": {"50 K": 3.6, "100 K": 9.5, "200 K": 20.1, "298 K": 28.2, "600 K": 44.3, "1000 K": 56.7}, "isochoric_heat_capacity_J_per_K_mol_atoms": {"50 K": 5.8, "100 K": 11.6, "200 K": 18.7, "298 K": 21.6, "600 K": 24.0, "1000 K": 24.6}, "isochoric_specific_heat_at_298_K_J_per_g_K": 0.492, "mean_on_site_force_constant_N_per_m": {"Ag": 52, "Ni": 237, "In": 341, "F": 113}, "rms_displacement_along_one_axis_at_298_K_Å": {"Ag": 0.129, "Ni": 0.114, "In": 0.116, "F": 0.144}, "rms_displacement_along_one_axis_at_0_K_Å": {"Ag": 0.047, "Ni": 0.045, "In": 0.04, "F": 0.068}, "rms_displacement_by_axis_at_298_K_Å": {"Ag": {"c": 0.122, "perpendicular to c": 0.133}, "Ni": {"c": 0.136, "perpendicular to c": 0.101}, "In": {"c": 0.142, "perpendicular to c": 0.1}, "F": {"c": 0.159, "perpendicular to c": 0.135}}}, "ground_state": {"method": "r²SCAN+U", "program": "dft", "energy_above_hull_meV_per_atom": 39, "magnetic_order": "antiferromagnetic", "kind_of_order_is_decided_in_this_method": false}, "notes_on_the_results": {"notes": ["The zone's boundary is listed only where a wave doubles the cell. The softest mode there has 31% of its kinetic energy on In, 31% on F, 22% on Ag and 16% on Ni, and moves the atoms mostly perpendicular to c.", "The forces are those of its calculated antiferromagnetic order at 0 K.", "The remaining notes are on the crystal's structure and ground state.", "The magnetic order is undecided, since the lowest states are too close to rank with confidence.", "The gap depends on the order: in r²SCAN+U and on the same k-points, another state, with a net moment of 2.0 μB per formula unit, has a gap that is 0.06 eV narrower."]}, "run_times": {"this_property": ["r²SCAN+U single point, 48 runs (spin-polarised): from 21 s (18 atoms, 144 k-points) to 2.3 min (36 atoms, 72 k-points) on 16 vCPUs (AMD EPYC), summing to 75 min.", "PBEsol+U single point, 2 runs (18 atoms, spin-polarised): 18 s (48 k-points) and 30 s (196 k-points) on 4 vCPUs (AMD EPYC).", "PBEsol+U relaxation (18 atoms, 48 k-points, spin-polarised, 7 steps): 30 s on 4 vCPUs (AMD EPYC).", "PBEsol+U single point with band energies, 3 runs (18 atoms, 196 k-points, spin-polarised): from 20 s (bands at 35 k-points) to 20 s (bands at 27 k-points) on 16 vCPUs (AMD EPYC), summing to 60 s.", "PBEsol+U DFPT permittivity and Born charges with their ground state (18 atoms, 75 k-points, further k-points of its own for the field's response, spin-polarised): 87 s on 16 vCPUs (AMD EPYC).", "phonopy, phonon spectrum and thermal properties from given force constants (18 atoms): 6 s on 4 vCPUs (AMD EPYC).", "phonopy, phonon density of states from given force constants (18 atoms): 4 s on 4 vCPUs (AMD EPYC).", "phonopy, phonon dispersion from given force constants (18 atoms): 2 s on 4 vCPUs (AMD EPYC).", "Together these used 21 vCPU-hours."]}}